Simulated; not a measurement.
{"formula": "CuGe", "space_group": "P6_3/mmc", "property": "core-level shift in X-ray photoemission", "of": {"line": "Ge 3d", "reference": "germanium, in space group 227"}, "method": {"name": "r²SCAN without spin–orbit coupling, with a core electron lifted to the Fermi level on one atom in a supercell of 72 atoms, and the valence electrons relaxed (ΔSCF). Our own script subtracts the reference crystal's result", "program": "VASP 6.6.1, with our DFT code and pydefect 0.10.1 for a charged supercell's images", "known_error": "In our tests on 43 lines of metals it missed the measured shifts by 0.3 eV on average, and Pd's and Pt's in intermetallics were about 0.6 too high."}, "notes": ["The reference is counted from its valence band's top, so the shift is higher than it would be from its Fermi level, by up to its gap. The reference's hole is corrected for its periodic images, and that is subtracted with it.", "A positive shift is a higher binding energy than the reference's. The initial-state part is from the level's depth in the ground state, and the screening part is positive where the hole is screened less well than in the reference. Satellites, vibrations and surfaces are left out.", "The level's depth is from the crystal's own cell, and the screening part from two runs of the supercell with the same settings, with the hole and without. There the hole's atom is a species of its own, and the others may have softer PAW files.", "The reference was calculated at its measured structure."], "structure": {"cell": {"a": 3.797, "c": 4.887}, "sites": [["Cu", "2a", 0, 0, 0], ["Ge", "2c", "1/3", "2/3", 0.25]], "relaxed_in": "r²SCAN", "starting_structure": "a calculated one from the Alexandria database"}, "values": {"binding_energy_from_the_fermi_level_eV": 28.98, "binding_energy_shift_eV": -0.38, "initial_state_part_eV": 0.09, "screening_part_eV": -0.47, "counted_from": "the Fermi level", "reference_counted_from": "the valence band's top"}, "ground_state": {"method": "r²SCAN", "program": "our DFT code", "energy_above_hull_meV_per_atom": 119, "magnetic_order": "none"}, "run_times": {"this_property": ["Our DFT code, r²SCAN DFPT permittivity and Born charges with their ground state (2 atoms, 9×9×9 k-mesh, further k-points of its own for the field's response): 6 s on 4 vCPUs (AMD EPYC).", "pydefect, image-charge correction: 3 s on 4 vCPUs (AMD EPYC).", "Its runs, timed or not, include those on its reference."]}}